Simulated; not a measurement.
{"formula": "Ta5Nb4Au2", "space_group": "P-1", "property": "Bader charges", "method": {"name": "r²SCAN, with Bader's analysis of the density", "program": "our DFT code", "known_error": "In our tests on over 100 crystals, our DFT code's and VASP's mean charges of an element differed by 0.01 e in the median, and by about 0.3 e at most, in perchlorates, where our DFT code's match a calculation with all the electrons."}, "notes": ["Sites are numbered by element in the order of the structure's list, and are given only where an element's atoms differ by 0.05 e or more.", "A Bader charge is not an oxidation state: in a salt it's usually smaller, and in an alloy it also counts how the atoms share the space.", "Our own script averages the atoms' charges, and gives any maximum of the density on a bond between two like atoms of a non-metal or metalloid to those atoms.", "Electrons between the atoms, as in an electride, count as an atom's unless the density has a maximum there.", "The values leave out spin–orbit coupling."], "structure": {"cell": {"a": 2.817, "b": 7.18, "c": 9.807, "alpha": 91.64, "beta": 95.11, "gamma": 97.63}, "sites": [["Ta", "1a", 0, 0, 0], ["Ta", "2i", 0.2545, 0.4529, 0.3692], ["Ta", "2i", 0.4521, 0.099, 0.2692], ["Nb", "2i", 0.1007, 0.823, 0.459], ["Nb", "2i", 0.1664, 0.6426, 0.9089], ["Au", "2i", 0.3747, 0.2733, 0.814]], "relaxed_in": "r²SCAN", "starting_structure": "a calculated one from the Alexandria database"}, "values": {"mean_charges_e": {"Ta": 0.21, "Nb": 0.36, "Au": -1.23}, "charges_of_unlike_sites_e": {"Ta1": 0.35, "Ta2": 0.17, "Ta3": 0.17, "Nb1": 0.29, "Nb2": 0.43}, "mean_basin_volumes_Å3": {"Ta": 17.3, "Nb": 16.5, "Au": 21.6}}, "ground_state": {"method": "r²SCAN", "program": "our DFT code", "energy_above_hull_meV_per_atom": 75, "magnetic_order": "none"}, "run_times": {"this_property": ["Our DFT code, r²SCAN single point with Bader charges (11 atoms, 540 k-points): 32 s on 16 vCPUs (AMD EPYC)."]}}